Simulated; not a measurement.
{"fragment": "CH2C", "formula": "C2H2", "face": "Ru(0001)", "about": "Part of a network of reactions for the thermal atomic layer deposition of Ru on itself. The slab was cut from the crystal at rev-vdW-DF2's lattice (a = 2.711, c = 4.276 Å), and is 6.4 Å thick, with its lowest 50% of atoms held. In rev-vdW-DF2's tests of this slab with Cl, CO and an adatom, a finer k-mesh than the energies' moved an energy of adsorption by up to 0.01 eV (0.5%), a wider cell (where the site was the same) by 0.01 eV (0.6%), and more held layers by 0.07 eV (3.3%), where the percentages are of those energies' mean size.", "method": "Plane-wave PAW DFT. rev-vdW-DF2 made the structures and vibrations, from starts that learned potentials proposed, and r²SCAN+rVV10, optB88-vdW and RPBE are single points on those structures. optB88-vdW is close kin to rev-vdW-DF2, so their agreement shows little, and RPBE has no dispersion, so it binds large fragments too weakly. A star marks what is adsorbed. Each fragment is alone in its cell on a clean face, where a film that grows is crowded and rough. Energies are electronic, with no zero-point energy unless they say so. The slab is Ru64, with its lowest 32 atoms held, in a cell of 1.02 nm² by 22.5 Å, with a dipole correction. Its k-mesh is 2×2 shifted for structures and 3×3 shifted for energies, which are extrapolated from a Gaussian smearing of 0.2 eV. Each energy had a search for lower electronic states. rev-vdW-DF2's also tested for a magnet, and the other methods have spin only where it found one. Free molecules and solids were relaxed in rev-vdW-DF2 too, in cells and meshes of their own, and each method has one cutoff for them and the slab. Atoms count as bonded within 1.22 times the sum of their covalent radii plus 0.1 Å, and hollows of different stacking aren't told apart. Wavenumbers are with the slab held still, so by the reduced mass the stretch of a bond to one of its atoms is too low, by up to about half where that atom is much the lighter.", "search": "The learned potential PET-MAD relaxed 40 starts, which were made by docking it at random sites. It then tried 16 changes to the lowest. Another learned potential relaxed 96 more starts. DFT relaxed 2 of the proposed structures.", "known_errors": ["Against 9 binding energies of H, O and small molecules on Ru, Rh and Ir, derived from measurements, the mean absolute error was 0.33 eV (29% of the mean size) in rev-vdW-DF2, 0.49 (43%) in r²SCAN+rVV10, 0.33 (29%) in optB88-vdW and 0.29 (25%) in RPBE. In rev-vdW-DF2, all of them were too strong. RPBE's error is mostly that of NH₃ and two alkanes, which it binds too weakly or not at all. In rev-vdW-DF2, 7 differences between them of over 0.2 eV (0.61 on average) were 25% off, and 100% had the right sign. So rev-vdW-DF2 missed our pass mark (0.2 eV and 25%, with differences under 50% off and 85% right in sign). Trends between faces are barely tested. No measured case had a halogen, a precursor or a large ligand, or was on Mo or a compound.", "A random 75 early fragments were searched again, about three times as hard and from another seed. In rev-vdW-DF2 that found a state over 0.1 eV lower (3% of a mean formation energy) in 6 of them, by at most 0.8 eV. The larger ones among them had had about 50 to 65 starts on PET-MAD, where later ones have 112."], "formation_energy_eV": {"reaction": "2 CH4(g) → CH2C* + 3 H2(g)", "rev-vdW-DF2": 1.32, "r²SCAN+rVV10": 1.44, "optB88-vdW": 1.38, "RPBE": 2.06, "range": "0.74 eV, 48% of their mean size (0.12 eV without RPBE)", "signs": "agree"}, "in_rev-vdW-DF2": {"bonded": "C to 3 Ru; C to 1 Ru", "bonds_to_the_slab_Å": {"C1–Ru(s)": [2.01, 2.01, 2.09], "C2–Ru(s)": [2.26]}, "own_bonds_Å": {"C1–C2": 1.41, "C2–H3": 1.09, "C2–H4": 1.09}, "bader_charge_e": -0.52, "bader_charges_e": {"C1": -0.5, "C2": -0.12, "H3": 0.05, "H4": 0.05}, "work_function_eV": {"clean": 5.3, "with_it": 5.09}, "d_band_centre_of_the_bonded_atoms_when_clean_eV": -1.46, "largest_move_of_a_slab_atom_Å": 0.12, "wavenumbers_cm-1": "167 249 374 429 483 623 858 956 1234 1404 2991 3069", "poses_and_their_eV_above_it_on_the_structures_mesh": [["C to 3 Ru; C to 1 Ru", 0.0], ["C to 3 Ru; C to 1 Ru", 0.28]], "structure_Å": "C1 0.00 0.00 1.27; C2 0.00 1.05 2.21; H3 -0.93 1.31 2.74; H4 0.92 1.32 2.74; Ru(s) -1.43 -0.76 0.08; Ru(s) 0.00 1.69 0.04; Ru(s) 1.43 -0.75 0.08"}, "run_times": ["a search for a fragment's poses with the learned potential PET-MAD (68 atoms): 95 s on 16 vCPUs (AMD EPYC).", "relaxations with a learned potential, and not DFT (68 atoms): 7 s on one shared H100.", "rev-vdW-DF2 relaxation of a slab, 3 runs (64 to 68 atoms): 29 to 71 s each on 16 vCPUs (AMD EPYC).", "rev-vdW-DF2 single point on a slab, with a search for lower electronic states, 3 runs (64 to 68 atoms): 16 to 310 s each on 16 vCPUs (AMD EPYC).", "r²SCAN+rVV10 single point on a slab, with a search for lower electronic states, 2 runs (64 to 68 atoms): 104 to 130 s each on 16 vCPUs (AMD EPYC).", "optB88-vdW single point on a slab, with a search for lower electronic states, 2 runs (64 to 68 atoms): 32 to 34 s each on 16 vCPUs (AMD EPYC).", "RPBE single point on a slab, with a search for lower electronic states, 2 runs (64 to 68 atoms): 24 to 29 s each on 16 vCPUs (AMD EPYC).", "rev-vdW-DF2 force constants of an adsorbate by finite differences in the DFT code (68 atoms): 252 s on 16 vCPUs (AMD EPYC)."]}